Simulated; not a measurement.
{"material": "Zn0.67Mg0.33O with Ce on 2.08% of the cation sites and compensating vacancies on 2.08% of the cation sites, stress-free", "series": ["Zn0.67Mg0.33O with 1 X on cation sites and 1 cation vacancy, in a cell of 48 formula units, stress-free: the element X changes", "Zn0.67Mg0.33O with n Ce on cation sites and n cation vacancies, in a cell of 48 formula units, stress-free: the number n changes"], "method": "Plane-wave PAW DFT in our DFT code, with static nuclei, in a neutral periodic cell of 48 formula units, Zn30Mg16CeO48. Structures were searched with the learned potential PET-MAD, which also proposed the steps, and relaxed on r²SCAN+rVV10's forces at the k-point (¼, ¼, ¼). Values in r²SCAN, PBEsol and LDA are each relaxed again in that functional, on its own lattice, and HSE06's are single points on the r²SCAN+rVV10 structures. Energies, gaps and charges are taken on four k-points that include Γ, after a search for lower electronic states, which also tries spin in the main method, and in the others if the gap is narrow. A gap is between the last filled and the first empty level there, a defect's included. The smooth cutoff is centred at 570 eV, or 510 eV in HSE06. The cell's size and c/a are free, and it keeps its hexagonal or cubic shape. The cations are in one fixed quasi-random arrangement. Coordinations are Hoppe's effective ones, with their weighted bond lengths. PET-MAD tried each compensating vacancy or guest anion on each site in turn, separately in each stress-free phase. The layered structure is the wurtzite's own cell, relaxed with each column's mean buckling held at zero, so it needn't be a minimum. Rock salt and zinc blende have a quasi-random arrangement of their own. Two cells' levels are lined up by the mean electrostatic potential at their O atoms. There is no vibrational, surface or interface energy.", "known_errors": ["The checks against measurements give mean differences, for r²SCAN+rVV10 unless another method is named. Our marks were set beforehand. A value's is in brackets, and changes between compositions or stresses have to be within 50% of their size, with 80% going the right way.", "The lattice constant a, against AlScN and GaScN films: 0.8% off on 13 values (mark 1%); the changes are 31% off; 9 of 9 go the right way. This met our marks.", "The ratio c/a, against AlScN, AlBN, GaScN and ZnMgO films: 0.9% off on 20 values (mark 1.5%); the changes are 33% off; 12 of 12 go the right way. This met our marks.", "The HSE06 gap, against AlScN, AlBN, AlYN and ZnMgO films: 12% off on 13 values (mark 10%); the changes are 39% off; 7 of 8 go the right way. This missed our marks.", "The dopant's share past which rock salt is lower than wurtzite, against where it first appears in films: 33% off on 4 values (mark 25%). This missed our marks. It's 49% against 35 to 40% in AlScN, 37% against 58% in ZnMgO, and 19% against 30% in AlCrN.", "Other dopants weren't checked, nor the effects of vacancies or strain.", "VASP's r²SCAN+rVV10 differs by 1% on 7 energies (of 339 meV per formula unit on average).", "In undoped crystals, on 33 energies (of 350 meV per formula unit on average), the differences from the RPA are 3% for r²SCAN+rVV10, 5% for r²SCAN, 9% for PBEsol, 6% for LDA and 4% for HSE06.", "A doped cell's stress-free phases are searched twice, the second time harder. So a lower form may remain.", "Another quasi-random arrangement of the dopants changed 36 energies between phases by 5% on average, and 27 meV per formula unit at most."], "energy_over_the_wurtzite_phase_meV_per_formula_unit": {"layered hexagonal (held flat)": {"r²SCAN+rVV10": 47.4, "r²SCAN": 54.3, "PBEsol": 53.2, "LDA": 53.1, "HSE06": 73.8, "methods_agree_on_the_sign": "yes"}, "rock salt": {"r²SCAN+rVV10": -4.0, "r²SCAN": 42.6, "PBEsol": 47.1, "LDA": 25.6, "HSE06": 89.1, "methods_agree_on_the_sign": "no"}, "zinc blende": {"r²SCAN+rVV10": 30.4, "r²SCAN": 31.0, "PBEsol": 27.6, "LDA": 26.6, "HSE06": 35.2, "methods_agree_on_the_sign": "yes"}}, "lowest_of_these": {"r²SCAN+rVV10": "rock salt", "r²SCAN": "wurtzite", "PBEsol": "wurtzite", "LDA": "wurtzite", "HSE06": "wurtzite"}, "changes": {"from": "ZnO with Mg on 33.3% of the cation sites, stress-free", "the layered hexagonal (held flat) phase's energy over the wurtzite phase's, in meV per formula unit": {"r²SCAN+rVV10": 5.2, "r²SCAN": 0.6, "PBEsol": -2.1, "LDA": 3.2, "HSE06": 6.4, "methods_agree_on_the_sign": "no"}, "the rock salt phase's energy over the wurtzite phase's, in meV per formula unit": {"r²SCAN+rVV10": -19.5, "r²SCAN": -22.4, "PBEsol": -25.8, "LDA": -25.2, "HSE06": -27.5, "methods_agree_on_the_sign": "yes"}, "the zinc blende phase's energy over the wurtzite phase's, in meV per formula unit": {"r²SCAN+rVV10": 2.0, "r²SCAN": 2.2, "PBEsol": 3.0, "LDA": 2.8, "HSE06": 1.6, "methods_agree_on_the_sign": "too close to tell"}, "the wurtzite phase's gap, in eV": {"r²SCAN+rVV10": -0.57, "r²SCAN": -0.65, "PBEsol": -0.21, "LDA": -0.28, "HSE06": -0.35, "methods_agree_on_the_sign": "yes"}, "the wurtzite phase's last filled and first empty levels, in eV": {"HSE06": [0.2, -0.15]}}, "phases": {"wurtzite": {"search": "PET-MAD relaxed 91 starts, of which 91 kept this phase, and r²SCAN+rVV10 refined 10.", "r²SCAN+rVV10": {"a_A": 3.235, "c_A": 5.184, "c_over_a": 1.602, "mean_u": 0.3797, "least_and_most_buckling_of_a_column_A": [0.61, 0.7], "volume_per_cation_site_A3": 23.49, "by_element": {"Zn": {"coordination": 4.0, "bond_A": 1.971, "bader_charge_e": 1.27}, "Mg": {"coordination": 4.0, "bond_A": 1.96, "bader_charge_e": 1.73}, "Ce": {"coordination": 4.4, "bond_A": 2.2, "bader_charge_e": 2.33}, "O": {"coordination": 3.9, "bond_A": 1.97, "bader_charge_e": -1.42}}}, "r²SCAN": {"a_A": 3.245, "c_A": 5.201}, "PBEsol": {"a_A": 3.243, "c_A": 5.204}, "LDA": {"a_A": 3.201, "c_A": 5.143}, "gap_eV": {"r²SCAN+rVV10": 1.46, "r²SCAN": 1.42, "PBEsol": 1.27, "LDA": 1.31, "HSE06": 2.99}, "lowest_sites_found": [{"what": "cation vacancy", "bonded_sites": ["O", "O", "O", "O"], "nearest_dopant_A": 3.2}]}, "layered hexagonal (held flat)": {"r²SCAN+rVV10": {"a_A": 3.443, "c_A": 4.336, "c_over_a": 1.26, "mean_u": 0.5, "least_and_most_buckling_of_a_column_A": [0.0, 0.0], "volume_per_cation_site_A3": 22.26, "by_element": {"Zn": {"coordination": 4.6, "bond_A": 2.035, "bader_charge_e": 1.3}, "Mg": {"coordination": 4.7, "bond_A": 2.028, "bader_charge_e": 1.74}, "Ce": {"coordination": 3.9, "bond_A": 2.16, "bader_charge_e": 2.27}, "O": {"coordination": 4.5, "bond_A": 2.035, "bader_charge_e": -1.44}}}, "r²SCAN": {"a_A": 3.463, "c_A": 4.373}, "PBEsol": {"a_A": 3.461, "c_A": 4.382}, "LDA": {"a_A": 3.409, "c_A": 4.302}, "gap_eV": {"r²SCAN+rVV10": 1.48, "r²SCAN": 1.26, "PBEsol": 1.1, "LDA": 1.3, "HSE06": 3.17}, "last_filled_and_first_empty_levels'_shifts_from_the_wurtzite_phase_eV": {"HSE06": [0.12, 0.3]}}, "rock salt": {"search": "PET-MAD relaxed 91 starts, of which 91 kept this phase, and r²SCAN+rVV10 refined 12.", "r²SCAN+rVV10": {"a_A": 4.254, "volume_per_cation_site_A3": 19.25, "by_element": {"Zn": {"coordination": 5.9, "bond_A": 2.126, "bader_charge_e": 1.32}, "Mg": {"coordination": 5.9, "bond_A": 2.101, "bader_charge_e": 1.75}, "Ce": {"coordination": 5.9, "bond_A": 2.216, "bader_charge_e": 2.27}, "O": {"coordination": 5.8, "bond_A": 2.119, "bader_charge_e": -1.46}}}, "r²SCAN": {"a_A": 4.266}, "PBEsol": {"a_A": 4.267}, "LDA": {"a_A": 4.215}, "gap_eV": {"r²SCAN+rVV10": 1.62, "r²SCAN": 1.62, "PBEsol": 1.44, "LDA": 1.41, "HSE06": 3.42}, "last_filled_and_first_empty_levels'_shifts_from_the_wurtzite_phase_eV": {"HSE06": [0.16, 0.59]}, "lowest_sites_found": [{"what": "cation vacancy", "bonded_sites": ["O", "O", "O", "O", "O", "O"], "nearest_dopant_A": 3.0}]}, "zinc blende": {"search": "PET-MAD relaxed 91 starts, of which 91 kept this phase, and r²SCAN+rVV10 refined 8.", "r²SCAN+rVV10": {"a_A": 4.544, "volume_per_cation_site_A3": 23.46, "by_element": {"Zn": {"coordination": 4.0, "bond_A": 1.97, "bader_charge_e": 1.26}, "Mg": {"coordination": 4.0, "bond_A": 1.959, "bader_charge_e": 1.73}, "Ce": {"coordination": 4.4, "bond_A": 2.21, "bader_charge_e": 2.33}, "O": {"coordination": 3.9, "bond_A": 1.969, "bader_charge_e": -1.42}}}, "r²SCAN": {"a_A": 4.558}, "PBEsol": {"a_A": 4.557}, "LDA": {"a_A": 4.5}, "gap_eV": {"r²SCAN+rVV10": 1.35, "r²SCAN": 1.32, "PBEsol": 1.17, "LDA": 1.18, "HSE06": 2.96}, "last_filled_and_first_empty_levels'_shifts_from_the_wurtzite_phase_eV": {"HSE06": [-0.05, -0.08]}, "lowest_sites_found": [{"what": "cation vacancy", "bonded_sites": ["O", "O", "O", "O"], "nearest_dopant_A": 3.2}]}}, "r²SCAN+rVV10_structure_of_the_wurtzite_phase": {"cell_A": [[9.705, 0.0, 0.0], [0.0, 11.207, 0.0], [0.0, 0.0, 10.368]], "fractional_positions": {"Zn": "0.0057 0.9976 0.0000; 0.1729 0.2474 0.9996; 0.0019 0.1622 0.2464; 0.0048 0.0040 0.5068; 0.1666 0.2517 0.4979; 0.0024 0.1682 0.7522; 0.1663 0.4156 0.7468; 0.2043 0.9288 0.2471; 0.9980 0.5056 0.4840; 0.0044 0.6602 0.7519; 0.1710 0.9138 0.7550; 0.3424 0.1684 0.2526; 0.4962 0.4101 0.2494; 0.5044 0.2454 0.5000; 0.3341 0.4954 0.0007; 0.4946 0.7474 0.0027; 0.5223 0.9101 0.2493; 0.4950 0.7457 0.4967; 0.5052 0.9125 0.7495; 0.8343 0.2474 0.9989; 0.6737 0.1536 0.2483; 0.6723 0.9944 0.4941; 0.8349 0.2495 0.4985; 0.6692 0.1630 0.7501; 0.8358 0.4156 0.7462; 0.6635 0.4917 0.9996; 0.6664 0.4946 0.4965; 0.8191 0.7388 0.5272; 0.6550 0.6581 0.7504; 0.8370 0.9193 0.7523", "Mg": "0.1628 0.4117 0.2466; 0.9996 0.4964 0.0040; 0.1611 0.7478 0.0028; 0.1653 0.7484 0.5044; 0.3429 0.9986 0.9949; 0.5041 0.2458 0.9990; 0.3363 0.9967 0.5009; 0.3345 0.1638 0.7474; 0.4995 0.4125 0.7473; 0.3168 0.6649 0.2493; 0.3317 0.4970 0.4992; 0.3315 0.6627 0.7538; 0.6778 0.9939 0.0065; 0.8337 0.4123 0.2453; 0.8261 0.7406 0.9757; 0.6496 0.6546 0.2455", "Ce": "0.9399 0.8196 0.2765", "O": "0.0200 0.9928 0.1932; 0.1730 0.2430 0.1909; 0.0014 0.1646 0.4385; 0.1658 0.4170 0.4375; 0.0056 0.9993 0.6943; 0.1690 0.2479 0.6886; 0.0036 0.1638 0.9424; 0.1661 0.4137 0.9375; 0.9992 0.4829 0.1863; 0.1565 0.7637 0.1945; 0.9898 0.6804 0.4430; 0.1664 0.9138 0.4366; 0.0006 0.4990 0.6800; 0.1676 0.7481 0.6922; 0.0004 0.6617 0.9402; 0.1744 0.9140 0.9445; 0.3606 0.0045 0.1841; 0.5084 0.2455 0.1887; 0.3341 0.1630 0.4434; 0.4974 0.4128 0.4415; 0.3363 0.9965 0.6903; 0.5018 0.2461 0.6910; 0.3382 0.1637 0.9365; 0.4976 0.4105 0.9367; 0.3304 0.4977 0.1923; 0.4869 0.7444 0.1936; 0.3262 0.6634 0.4398; 0.5015 0.9130 0.4409; 0.3349 0.4987 0.6888; 0.4951 0.7462 0.6879; 0.3269 0.6642 0.9438; 0.5094 0.9130 0.9401; 0.6847 0.9898 0.1937; 0.8359 0.2435 0.1894; 0.6702 0.1619 0.4406; 0.8326 0.4148 0.4364; 0.6706 0.9963 0.6868; 0.8354 0.2473 0.6892; 0.6694 0.1596 0.9408; 0.8332 0.4140 0.9365; 0.6624 0.4907 0.1896; 0.8048 0.7335 0.1644; 0.6650 0.6644 0.4365; 0.8429 0.9050 0.4533; 0.6657 0.4951 0.6865; 0.8289 0.7454 0.7113; 0.6545 0.6578 0.9382; 0.8418 0.9119 0.9414"}}, "run_times": ["one phase's search with PET-MAD, and its r²SCAN+rVV10 relaxations in our DFT code, 6 runs (95 atoms): 346 to 610 s each on 8 vCPUs (AMD EPYC 9755, Intel Xeon).", "one route's r²SCAN+rVV10 relaxations and elastic bands in our DFT code, with starts and steps from PET-MAD (95 atoms): 857 s on 8 vCPUs (AMD EPYC 9755).", "r²SCAN+rVV10 single points in our DFT code, with a search for lower electronic states and Bader charges (95 atoms): 903 s on 8 vCPUs (AMD EPYC 9755).", "the phases, bands and saddle relaxed again in r²SCAN, in our DFT code, with steps from PET-MAD (95 atoms): 1,300 s on 8 vCPUs (AMD EPYC 9755).", "r²SCAN single points in our DFT code, with a search for lower electronic states (95 atoms): 347 s on 8 vCPUs (AMD EPYC 9755).", "the phases, bands and saddle relaxed again in PBEsol, in our DFT code, with steps from PET-MAD (95 atoms): 1,006 s on 8 vCPUs (AMD EPYC 9755).", "PBEsol single points in our DFT code, with a search for lower electronic states (95 atoms): 252 s on 8 vCPUs (AMD EPYC 9755).", "the phases, bands and saddle relaxed again in LDA, in our DFT code, with steps from PET-MAD (95 atoms): 1,151 s on 8 vCPUs (AMD EPYC 9755).", "LDA single points in our DFT code, with a search for lower electronic states (95 atoms): 238 s on 8 vCPUs (AMD EPYC 9755).", "HSE06 single points in our DFT code, with a search for lower electronic states (95 atoms): 58 s on one H100."]}